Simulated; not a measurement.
{"formula": "PbTiO3", "space_group": "C2/c", "property": "elastic stiffness", "method": {"name": "r²SCAN, from the stresses under strains of about 1% with the atoms relaxed, at 0 K", "program": "dft", "known_error": "In our tests of r²SCAN on semiconductors and insulators without moments, the bulk modulus was typically 6% from the measured one (167 crystals), and the shear modulus 4%, mostly too high (57)."}, "notes": ["The constants are the independent ones, in Voigt's notation, with x along a and y in the plane of a and b.", "The first three moduli are a polycrystal's, as Hill's means of Reuss's and Voigt's bounds, and they give the sound speeds and the Debye temperature. The hydrostatic bulk modulus is a single crystal's, in the limit of zero pressure. The minimum conductivity is Cahill's estimate of what vibrations alone would carry in the same solid fully disordered, at high temperature, and isn't the crystal's.", "An elastically stable crystal can still have unstable vibrations.", "The values leave out spin–orbit coupling.", "The remaining notes are on the crystal's structure and ground state.", "In a wide-gap oxide of Ti, V, Nb, Ta, Mo or W, the gap in r²SCAN is typically 0 to 15% below the measured edge of absorption, by our tests."], "caution": "The crystal's structure or ground state is in some doubt; see the notes after the results.", "structure": {"cell": {"a": 10.282, "b": 11.968, "c": 5.163, "beta": 88.39}, "sites": [["Pb", "8f", 0.1973, 0.1523, 0.2499], ["Ti", "4e", 0, 0.4304, 0.25], ["Ti", "4e", 0, 0.6977, 0.25], ["O", "8f", 0.0962, 0.4388, 0.9158], ["O", "8f", 0.102, 0.323, 0.4198], ["O", "8f", 0.1381, 0.2159, 0.8516]], "relaxed_in": "r²SCAN", "starting_structure": "a calculated one from the Alexandria database"}, "values": {"bulk_modulus_GPa": 41.5, "shear_modulus_GPa": 29.6, "young_modulus_GPa": 71.8, "poisson_ratio": 0.21, "elastically_stable": true, "elastic_constants_GPa": {"C11": 88.8, "C12": 24.1, "C13": 20.3, "C22": 44.9, "C23": 18.1, "C33": 164, "C44": 32.8, "C55": 32.6, "C66": 25.0, "C15": -1.9, "C25": -10.8, "C35": 14.2, "C46": -8.9}, "density_g_per_cm3": 6.34, "hydrostatic_bulk_modulus_GPa": 36.0, "bulk_modulus_bounds_GPa": [36.0, 47.0], "shear_modulus_bounds_GPa": [25.5, 33.8], "universal_anisotropy_index": 1.9, "bulk_over_shear_modulus": 1.4, "young_moduli_along_x_y_z_GPa": [74.9, 33.2, 145], "linear_compressibilities_along_x_y_z_per_TPa": [5.43, 19.6, 2.78], "longitudinal_sound_speed_km_per_s": 3.57, "transverse_sound_speed_km_per_s": 2.16, "mean_sound_speed_km_per_s": 2.39, "debye_temperature_K": 283, "minimum_lattice_thermal_conductivity_W_per_m_K": 0.7}, "measured": ["Measured on TiPbO3 (P4mm): Debye temperature 337 K (polycrystal, calorimetric, specific heat).", "Measured on PbTiO3 (phase not stated): Poisson's ratio 0.2 (approximate, ceramic with PbTiO3 main phase).", "Measured on PbTiO3 (perovskite, P4mm): Poisson's ratio 0.2 (ceramic, approximate).", "Measured on PbTiO3 (tetragonal perovskite, P4mm): Poisson's ratio 0.2.", "Measured on PbTiO3 (P4mm): Young's modulus 81 GPa (298 K).", "Measured on PbTiO3 (tetragonal perovskite, P4mm): bulk modulus 82.4 GPa (Birch-Murnaghan fit, K0' assumed 4.0, X-ray diffraction compression).", "Measured on PbTiO3 (tetragonal perovskite, P4mm): bulk modulus 88 GPa (single crystal, Brillouin light scattering).", "Measured on PbTiO3 (tetragonal perovskite, P4mm): bulk modulus 82.4 GPa (298 K, Birch-Murnaghan fit with K0' fixed at 4, high-pressure X-ray diffraction).", "Measured on PbTiO3 (P4mm): density 7.9 g/cm³ (single crystal).", "Measured on PbTiO3 (macedonite, tetragonal perovskite, P4mm): density 7.82 g/cm³."], "ground_state": {"method": "r²SCAN", "program": "dft", "energy_above_hull_meV_per_atom": 44, "magnetic_order": "none"}, "notes_on_the_results": {"notes": ["The remaining notes are on the crystal's structure and ground state.", "The crystal's relaxation moved far from the starting structure.", "The crystal lies 44 meV per atom above another structure of this formula, a measured one (COD 2107521) in space group P4mm."]}, "run_times": {"this_property": ["r²SCAN relaxation in a fixed cell for the elastic constants, 9 runs (20 atoms, 54 k-points): from 12 s (1 step) to 44 s (6 steps) on 16 vCPUs, summing to 4.5 min."]}}